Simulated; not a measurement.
{"formula": "NaPu2F8", "space_group": "P-1", "property": "orbital make-up of the electronic states", "method": {"name": "r²SCAN+U (U = 1 eV on Pu), with Löwdin's projections of the states", "program": "dft", "known_error": "We haven't tested it with a U on an f shell, and without a U another choice of orbitals often changes a share by 10 to 60% of itself, and typically moves a centre by 0.1 eV, or by 0.3 for an early metal's d and 0.7 for a metal's p."}, "notes": ["The DFT code projects the states on free atoms' orbitals, made orthogonal by Löwdin's method, and our own script averages over energy, so counts and shares are approximate.", "A shell's centre is the mean energy of the middle 80% of its filled states, over all its element's atoms, and its marks are the means around their 10% and 90% points. Its count includes its share of the bonds, so a formally empty shell has one too.", "What a shell has below the lowest energy that is counted, as in the 2s bands of N, O and F, is left out, so its count can be short.", "Energies are from the Fermi level, and states are counted down to −12 eV. A shell may have gaps between its marks, so its centre is a mean and needn't be a level. Weight in a distant band can pull a mark far out, and the centre too.", "The U lowers the filled states of the shell that it acts on and raises the empty ones, so these figures depend on its size.", "In reality the 5f states of Pu are much changed by spin–orbit coupling and by correlation, which are left out, so their figures are only a rough guide.", "Densities of states are of both spins, and are converged to about 5%, except beside narrow peaks and in dips. Those at the Fermi level are averaged over about 0.1 eV, so beside a steep edge they take in its tail.", "The rest of the states lies in shells that aren't named, such as most elements' outer s, or in no orbital, as between the atoms. Most metals' empty p shells aren't projected on, so their neighbours' counts and shares take in part of that weight.", "The d shell of Pu is wide enough to take in part of the neighbours' states, so its weight in the filled states and at the Fermi level can be too high.", "The remaining notes are on the crystal's structure and ground state.", "r²SCAN+U can choose the wrong magnetic order, or give one to a crystal that really has none."], "caution": "The crystal's structure or ground state is in some doubt; see the notes after the results.", "structure": {"cell": {"a": 4.091, "b": 6.359, "c": 6.631, "alpha": 105.03, "beta": 107.71, "gamma": 101.44}, "sites": [["Na", "1a", 0, 0, 0], ["Pu", "2i", 0.272, 0.3221, 0.6772], ["F", "2i", 0.1336, 0.9303, 0.6621], ["F", "2i", 0.2027, 0.5025, 0.3932], ["F", "2i", 0.2249, 0.7996, 0.2286], ["F", "2i", 0.4418, 0.3221, 0.0567]], "relaxed_in": "r²SCAN+U (U = 1 eV on Pu)", "starting_structure": "a calculated one from the Alexandria database"}, "values": {"filled_shells": {"Pu 6d": {"electrons_per_atom": 1.0, "centre_eV": -6.1, "lower_mark_eV": -6.9, "upper_mark_eV": -4.8}, "Pu 5f": {"electrons_per_atom": 4.8, "centre_eV": -2.21, "lower_mark_eV": -4.7, "upper_mark_eV": -0.9}, "F 2p": {"electrons_per_atom": 5.5, "centre_eV": -5.1, "lower_mark_eV": -6.5, "upper_mark_eV": -4.0}}, "states_at_the_fermi_level_per_eV_per_atom": 0.64, "mean_states_per_eV_per_atom_in_ranges_from_the_fermi_level": {"−1.5 to 0 eV": 0.062, "−0.3 to 0 eV": 0.31, "0 to 0.3 eV": 0.3, "0 to 1.5 eV": 0.3}, "shares_at_the_fermi_level_percent": {"Pu 5f": 94, "F 2p": 4, "the rest": 1}, "states_at_the_fermi_level_per_eV_per_atom_of_its_element": {"Pu 6d": 0.01, "Pu 5f": 3.32, "F 2p": 0.038}}, "ground_state": {"method": "r²SCAN+U", "program": "dft", "energy_above_hull_meV_per_atom": 15, "magnetic_order": "ferromagnetic", "kind_of_order_is_decided_in_this_method": false}, "notes_on_the_results": {"notes": ["Within 1.5 eV of the Fermi level the density of states, per eV and atom and averaged over about 0.1 eV, is highest (1.18) at +1.05 eV. It stays above half of that from +0.93 to +1.18 eV. Unaveraged, it is under 0.002, as in a gap or a very light band, from about −1.63 to −0.18 eV.", "The remaining notes are on the crystal's structure and ground state.", "The crystal's relaxation began in space group C2/m with 11 atoms in the primitive cell, and didn't keep that symmetry.", "The ground state's moments on plutonium are the spins alone, without the orbital moments that spin–orbit coupling brings. The real moments on plutonium, and their order, may be quite different, or they may vanish.", "The magnetic order is undecided, since the lowest states are too close to rank with confidence.", "The electrons with a U may settle in several states, and this is the lowest that a search found in this cell. An order of f orbitals can distort a crystal far more here than it really does.", "The ground state's Fermi level lies about 0.1 eV above a gap of about 1.5 eV, with 1 electron between them for every 11 atoms, and about 0.1 eV below a gap of about 0.8 eV, with 1 hole between them for every 11 atoms.", "The crystal comes out as a metal with its U, which suits insulators: a U favours moments, and an order of charges or orbitals that would open a gap can be missed."]}, "run_times": {"this_property": ["r²SCAN+U single point with density of states (11 atoms, 360 k-points, 2,178-point k-mesh for the density of states, spin-polarised): 3.1 min on 16 vCPUs (Intel Xeon)."]}}